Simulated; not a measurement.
{"formula": "Ba4Pu3O10", "space_group": "C2/m", "property": "altermagnetism and spin splitting", "method": {"name": "r²SCAN+U (U = 1 eV on Pu)", "program": "dft", "known_error": "Its classing of a given order agreed with a second analysis for all 137 antiferromagnets in our tests, so it is as sure as the calculated order and structure."}, "notes": ["The values leave out spin–orbit coupling.", "The remaining notes are on the crystal's structure and ground state.", "The moments on plutonium are the spins alone, without the orbital moment, which opposes the spin and is usually as large or larger. The real moments on plutonium, and their order, may be quite different, or they may vanish.", "An order of f orbitals can distort a crystal far more here than it really does.", "With spin–orbit coupling a gap in r²SCAN+U is usually too narrow, so it needn't be nearer the real one than the gap without.", "r²SCAN+U can choose the wrong magnetic order, or give one to a crystal that really has none."], "caution": "The crystal's structure or ground state is in some doubt; see the notes after the results.", "values": {"is_altermagnet": false, "largest_spin_moment_within_a_sphere_μB": 3.55}, "structure": {"cell": {"a": 6.284, "b": 6.228, "c": 15.815, "beta": 101.09}, "sites": [["Ba", "4i", 0.3049, 0, 0.5904], ["Ba", "4i", 0.4403, 0, 0.8594], ["Pu", "2a", 0, 0, 0], ["Pu", "4i", 0.1449, 0, 0.285], ["O", "4e", 0.25, 0.25, 0], ["O", "4i", 0.0825, 0, 0.1421], ["O", "4i", 0.2341, 0, 0.4272], ["O", "8j", 0.1025, 0.253, 0.7176]], "relaxed_in": "r²SCAN+U (U = 1 eV on Pu)", "starting_structure": "a calculated one from the Alexandria database"}, "ground_state": {"method": "r²SCAN+U", "program": "dft", "energy_above_hull_meV_per_atom": 30, "magnetic_order": "antiferromagnetic"}, "notes_on_the_results": {"notes": ["In the calculated order, spins are opposed in all of the Pu1–Pu1 pairs at 4.42 Å and in all of the Pu1–Pu2 pairs at 4.42 Å. An element's sites are numbered as they come in the structure. The real crystal's pattern can be another.", "It isn't an altermagnet, since a translation takes one spin's atoms to the other's, which makes the two spins' bands the same at every k-point. None of the orders that were searched is one.", "The remaining notes are on the crystal's structure and ground state.", "The crystal's relaxation began in space group I4/mmm with 17 atoms in the primitive cell, and didn't keep that symmetry.", "In rougher runs, whose k-points may differ, another magnetic order lies only 1.8 meV per Pu above the one that is given, and has a gap in r²SCAN+U that is about 0.3 eV narrower.", "The ground state's band edges weren't searched for again with spin–orbit coupling, so its gap with that may be too wide."]}}